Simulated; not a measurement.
{"formula": "C32H30N10O4S2", "space_group": "P-1", "property": "relaxed structure and formation energy", "method": {"name": "r²SCAN+rVV10", "program": "dft", "known_error": "On molecular and organic crystals with hydrogen in our tests, none with a Hubbard U, it put 14 formation energies 0.1 eV per atom below their measured enthalpies, and made volumes 5% too small, on average. Its competing phases and elements may have used any of our builds. Put on one zero, their energies agreed within 0.13 meV per atom in nine of ten, but about one magnetic run in fifty ended in another state."}, "notes": ["The hull is built from a list of measured and predicted phases of these elements, in the same method. Most of those were relaxed by a learned potential and then loosely by DFT, which in a few left the potential's cell as it was.", "The formation energy leaves out zero-point energy, which matters with so much hydrogen, and in our tests those of compounds rich in N–H bonds lay 0.06 to 0.19 eV per atom below their measured enthalpies.", "The cohesive energy is relative to free atoms, and not to free molecules.", "An organic compound can lie far above the hull and still keep, since its bonds change only over high barriers.", "The groups are judged by their atoms' distances, and leave out bonds to metals.", "A label such as C1 counts that element's sites, in the structure's order.", "The formation energy is relative to graphite, H₂ molecules, O₂ molecules, N₂ molecules and orthorhombic S₈.", "Our list of phases has no other structure of this formula, so none was compared.", "In a crystal of molecules, the gap in r²SCAN+rVV10 was typically 35 to 45% narrower than by G₀W₀ in our tests."], "structure": {"cell": {"a": 5.706, "b": 7.642, "c": 18.096, "alpha": 101.28, "beta": 97.68, "gamma": 101.47}, "sites": [["C", "2i", 0.009, 0.139, 0.3731], ["C", "2i", 0.0027, 0.7294, 0.4773], ["C", "2i", 0.0003, 0.7577, 0.917], ["C", "2i", 0.1777, 0.333, 0.9822], ["C", "2i", 0.1878, 0.3359, 0.4879], ["C", "2i", 0.2007, 0.336, 0.0597], ["C", "2i", 0.1892, 0.9349, 0.5971], ["C", "2i", 0.204, 0.8427, 0.0403], ["C", "2i", 0.2, 0.8681, 0.52], ["C", "2i", 0.3076, 0.7382, 0.2623], ["C", "2i", 0.3007, 0.4212, 0.7591], ["C", "2i", 0.3416, 0.5987, 0.2979], ["C", "2i", 0.3312, 0.2789, 0.7931], ["C", "2i", 0.3985, 0.9358, 0.4828], ["C", "2i", 0.4727, 0.802, 0.2179], ["C", "2i", 0.4577, 0.4809, 0.7102], ["H", "2i", 0.004, 0.3277, 0.5829], ["H", "2i", 0.0189, 0.0907, 0.3133], ["H", "2i", 0.0005, 0.7646, 0.8578], ["H", "2i", 0.1561, 0.8015, 0.2696], ["H", "2i", 0.1512, 0.4862, 0.7679], ["H", "2i", 0.2159, 0.549, 0.3332], ["H", "2i", 0.2007, 0.2284, 0.8271], ["H", "2i", 0.3253, 0.4035, 0.9587], ["H", "2i", 0.3395, 0.444, 0.5213], ["H", "2i", 0.3322, 0.0441, 0.6339], ["H", "2i", 0.3645, 0.4074, 0.1005], ["H", "2i", 0.3077, 0.6891, 0.6903], ["H", "2i", 0.3751, 0.8739, 0.4222], ["H", "2i", 0.4573, 0.3417, 0.3584], ["H", "2i", 0.4481, 0.9869, 0.9327], ["O", "2i", 0.2449, 0.0587, 0.2068], ["O", "2i", 0.3125, 0.8777, 0.7969], ["N", "2i", 0.0231, 0.7546, 0.0685], ["N", "2i", 0.1961, 0.2734, 0.4142], ["N", "2i", 0.2032, 0.8477, 0.9665], ["N", "2i", 0.4161, 0.9372, 0.0893], ["N", "2i", 0.4106, 0.6046, 0.6695], ["S", "2i", 0.4514, -0.0036, 0.1839]], "relaxed_in": "r²SCAN+rVV10", "before_relaxation": {"source": "a measured one from the Crystallography Open Database", "space_group": "P-1", "cell": {"a": 5.762, "b": 7.955, "c": 18.104, "alpha": 98.29, "beta": 98.83, "gamma": 102.78}, "sites": [["C", "2i", 0.003, 0.1592, 0.375], ["C", "2i", 0.0043, 0.7342, 0.4775], ["C", "2i", 0.0151, 0.7431, 0.9175], ["C", "2i", 0.1735, 0.3364, 0.9828], ["C", "2i", 0.183, 0.3363, 0.4883], ["C", "2i", 0.1846, 0.3516, 0.0599], ["C", "2i", 0.1921, 0.9189, 0.5955], ["C", "2i", 0.195, 0.8508, 0.041], ["C", "2i", 0.2009, 0.8652, 0.5197], ["C", "2i", 0.3003, 0.7557, 0.265], ["C", "2i", 0.3219, 0.3944, 0.7617], ["C", "2i", 0.3358, 0.6174, 0.299], ["C", "2i", 0.3538, 0.2537, 0.7945], ["C", "2i", 0.3999, 0.9398, 0.4832], ["C", "2i", 0.4569, 0.8221, 0.2187], ["C", "2i", 0.4717, 0.4595, 0.7123], ["H", "2i", 0.0007, 0.3059, 0.5737], ["H", "2i", 0.0035, 0.1211, 0.324], ["H", "2i", 0.0156, 0.7355, 0.8658], ["H", "2i", 0.1719, 0.805, 0.2729], ["H", "2i", 0.1993, 0.4476, 0.7723], ["H", "2i", 0.231, 0.5739, 0.3299], ["H", "2i", 0.2496, 0.2093, 0.8254], ["H", "2i", 0.3048, 0.3991, 0.9658], ["H", "2i", 0.3116, 0.4241, 0.5179], ["H", "2i", 0.3173, 0.0073, 0.6263], ["H", "2i", 0.3187, 0.4216, 0.0948], ["H", "2i", 0.347, 0.655, 0.6912], ["H", "2i", 0.3836, 0.8985, 0.4315], ["H", "2i", 0.475, 0.371, 0.3515], ["H", "2i", 0.4834, 0.9969, 0.929], ["O", "2i", 0.2179, 0.0577, 0.2037], ["O", "2i", 0.3429, 0.8622, 0.7964], ["N", "2i", 0.015, 0.7633, 0.0693], ["N", "2i", 0.191, 0.2859, 0.4152], ["N", "2i", 0.207, 0.8451, 0.9672], ["N", "2i", 0.3958, 0.9583, 0.0906], ["N", "2i", 0.4246, 0.587, 0.6739], ["S", "2i", 0.4276, 0.0096, 0.1834]]}}, "values": {"formation_energy_eV_per_atom": -0.095, "energy_above_hull_meV_per_atom": 232, "cohesive_energy_eV_per_atom": 5.0, "band_gap_eV": 2.18, "gap_is_direct": false, "least_direct_gap_eV": 2.2, "density_g_per_cm3": 1.52, "volume_Å3_per_atom": 9.57, "magnetic_order": "none", "covalent_groups_of_non_metals_per_formula_unit": {"C12H10N2": 1, "C10H10N4O2S": 2}, "dimensions_of_bonding": 0, "is_polar": false, "nearest_neighbours_Å": {"H–N": 1.01, "C–H": 1.08, "C–N": 1.33, "C–C": 1.34, "O–S": 1.44}, "neighbours": {"C1, C3, C4 and C5": "1 H at 1.08 to 1.09 Å, 1 N at 1.33 to 1.34 Å and 1 C at 1.38 to 1.39 Å (N–C–C 122 to 124°)", "C2, C6, C7, C10, C11, C12, C13 and C14": "1 H at 1.08 to 1.09 Å and 2 C at 1.34 to 1.45 Å (C–C–C 116 to 126°)", "C8": "3 N (1 at 1.33, 1 at 1.34 and 1 at 1.37 Å)", "C9": "3 C (2 at 1.40 and 1 at 1.45 Å)", "C15": "2 C at 1.39 and 1.40 Å (120° apart) and 1 S at 1.73 Å", "C16": "1 N at 1.35 Å and 2 C at 1.41 Å", "H1, H2, H3, H4, H5, H6, H7, H8, H9, H10, H11 and H13": "1 C at 1.08 to 1.09 Å", "H12": "1 N at 1.01 Å, facing 1 O at 2.16 Å (N–H···O 137°)", "H14 and H15": "1 N at 1.02 to 1.04 Å, facing 1 N at 1.83 to 1.95 Å (N–H···N 172 to 177°)", "O1 and O2": "1 S at 1.44 to 1.45 Å", "N1, N2 and N3": "2 C at 1.33 to 1.34 Å (116 to 117° apart)", "N4": "1 H at 1.04 Å, 1 C at 1.37 Å and 1 S at 1.66 Å (C–N–S 126°)", "N5": "2 H at 1.01 and 1.02 Å (116° apart) and 1 C at 1.35 Å", "S": "2 O at 1.44 and 1.45 Å (119° apart), 1 N at 1.66 Å and 1 C at 1.73 Å"}, "lowest_mixture_of_other_formulas": [{"formula": "C", "share_of_atoms": 0.372}, {"formula": "(NH4)2S", "space_group": "Fm-3m", "share_of_atoms": 0.282, "formation_energy_eV_per_atom": -0.377, "structure_is_from": "OQMD"}, {"formula": "NH4CH2O2N", "space_group": "Ibam", "share_of_atoms": 0.282, "formation_energy_eV_per_atom": -0.731, "structure_is_from": "the Materials Project"}, {"formula": "C3H6N6", "space_group": "P2_1/c", "share_of_atoms": 0.064, "formation_energy_eV_per_atom": -0.23}], "energy_above_that_mixture_meV_per_atom": 232}, "measured": ["Measured at 100 K: a = 5.762 Å, b = 7.955 Å, c = 18.104 Å, α = 98.29°, β = 98.83° and γ = 102.78° (Elacqua et al., Crystal Growth & Design, 2013; COD 4507414). The relaxed volume is 5.1% smaller. In the measured cell, the relaxed fractional coordinates put every atom but H within 0.28 Å of its measured place, and every H within 0.47 Å. A measured place of H is often rough, above all where it was found with X-rays, which hardly see H and put it too near the atom that it is bonded to."], "notes_on_the_results": {"notes": ["DFT reaches this structure both by itself and after a learned potential has taken the relaxation's first steps. No distortion of lower symmetry was looked for, except any that an order of spins or orbitals brings, so the crystal may be unstable against one.", "Its volume ends 5% smaller than in the measured structure from which it began. The calculation leaves out thermal and zero-point expansion.", "The strongest bonds, judged by their lengths, form separate C₁₀H₁₀O₂N₄S and C₁₂H₁₀N₂ groups, and the shortest contact between those is H–N at 1.83 Å. That joins two of one kind of part, and not parts of different kinds. Between atoms other than H it is N–N at 2.87 Å.", "No moments survive from a start with parallel spins.", "The band gap is indirect, from the zone-boundary point k = (0, 0.5, 0) to the zone-boundary point k = (0, 0, 0.5). The least direct gap lies at the zone-boundary point k = (0.5, −0.5, 0). Here k is in the reciprocal axes of the conventional cell."]}, "run_times": {"relaxation_and_ground_state": ["The learned potential PET-MAD, first guess at the structure, which DFT may not use (78 atoms): 74 s on 4 vCPUs (AMD EPYC).", "r²SCAN+rVV10 single point, 2 runs (78 atoms, 16 k-points, spin-polarised): 19 to 38 s each on 16 vCPUs (Intel Xeon).", "r²SCAN+rVV10 relaxation, 5 runs (78 atoms): from 19 s (18 k-points, 2 steps) to 2.3 min (18 k-points, 12 steps) on 16 vCPUs (Intel Xeon), summing to 6.8 min.", "r²SCAN+rVV10 single point with band energies, 2 runs (78 atoms, 18 k-points): 37 s (bands at 36 k-points) and 41 s (bands at 59 k-points) on 16 vCPUs (Intel Xeon).", "Together these used 2.5 vCPU-hours."]}}